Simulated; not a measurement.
{"formula": "SrAlB3O7", "space_group": "Cmme", "property": "relaxed structure and formation energy", "method": {"name": "r²SCAN", "program": "dft", "known_error": "On oxides and halides in our tests, it missed measured formation enthalpies by 0.07 eV per atom and volumes by 1% on average. Its competing phases and elements may have used any of our builds. Put on one zero, their energies agreed within 0.13 meV per atom in nine of ten, but about one magnetic run in fifty ended in another state."}, "notes": ["A learned potential took the relaxation's first steps, and DFT finished it. No distortion of lower symmetry was looked for, except any that an order of spins or orbitals brings, so the crystal may be unstable against one.", "The hull is built from a list of measured and predicted phases of these elements, in the same method. Most of those were relaxed by a learned potential and then loosely by DFT, which in a few left the potential's cell as it was.", "A label such as B1 counts that element's sites, in the structure's order.", "The formation energy is relative to fcc Sr (ferromagnetic in r²SCAN, unlike the real metal; the moments lower that metal by about 8 meV per Sr atom), fcc Al, α-rhombohedral B and O₂ molecules.", "Our list of phases has no other structure of this formula, so none was compared.", "The gap in r²SCAN is typically 20 to 30% too narrow, by our tests."], "structure": {"cell": {"a": 8.089, "b": 11.849, "c": 4.41}, "sites": [["Sr", "4e", 0.25, 0.25, 0], ["Al", "4c", 0, 0, 0], ["B", "4b", 0.25, 0, 0.5], ["B", "8m", 0, 0.1353, 0.4629], ["O", "4g", 0, 0.25, 0.3462], ["O", "8m", 0, 0.1282, 0.7779], ["O", "16o", 0.145, 0.072, 0.304]], "relaxed_in": "r²SCAN", "before_relaxation": {"source": "a guess, made by putting other elements into another crystal's structure, and relaxing or resizing it with learned potentials", "space_group": "Cmme", "cell": {"a": 8.086, "b": 11.848, "c": 4.418}, "sites": [["Sr", "4e", 0.25, 0.25, 0], ["Al", "4c", 0, 0, 0], ["B", "4b", 0.25, 0, 0.5], ["B", "8m", 0, 0.1352, 0.463], ["O", "4g", 0, 0.25, 0.3463], ["O", "8m", 0, 0.1284, 0.7773], ["O", "16o", 0.145, 0.072, 0.304]]}}, "values": {"formation_energy_eV_per_atom": -2.965, "energy_above_hull_meV_per_atom": 0, "cohesive_energy_eV_per_atom": 6.62, "band_gap_eV": 6.2, "gap_is_direct": true, "least_direct_gap_eV": 6.2, "density_g_per_cm3": 4.07, "volume_Å3_per_atom": 8.81, "magnetic_order": "none", "dimensions_of_bonding": 3, "is_polar": false, "nearest_neighbours_Å": {"B–O": 1.39, "Al–O": 1.81, "Sr–O": 2.53}, "neighbours": {"Sr": "10 O (2 at 2.53, 4 at 2.64 and 4 at 2.67 Å)", "Al": "6 O (2 at 1.81 and 4 at 1.97 Å) [AlO₆ octahedron, angles 73 to 107°]", "B1 and B2": "4 O at 1.39 to 1.56 Å", "O1": "2 B at 1.45 Å (139° apart) and 2 Sr at 2.53 Å", "O2": "1 B at 1.39 Å, 1 Al at 1.81 Å (B–O–Al 126°) and 2 Sr at 2.67 Å", "O3": "2 B at 1.48 and 1.56 Å (116° apart), 1 Al at 1.97 Å and 1 Sr at 2.64 Å"}, "shortest_distances_of_other_pairs_Å": {"Sr–Al": 3.59}, "lowest_mixture_of_other_formulas": [{"formula": "SrB4O7", "space_group": "Pmn2_1", "share_of_atoms": 0.583, "formation_energy_eV_per_atom": -2.823, "structure_is_from": "the Materials Project"}, {"formula": "SrAl12O19", "space_group": "P6_3/mmc", "share_of_atoms": 0.222, "formation_energy_eV_per_atom": -3.321, "structure_is_from": "the Materials Project"}, {"formula": "SrB2O4", "space_group": "P2_1/c", "share_of_atoms": 0.194, "formation_energy_eV_per_atom": -2.923, "structure_is_by_analogy": true}], "energy_above_that_mixture_meV_per_atom": -12}, "notes_on_the_results": {"notes": ["Through its 10 O, Sr shares faces with 2 Sr, edges with 4 Al and 4 B, and corners with 8 B. Through its 6 O, Al shares edges with 4 Sr and 2 B, and corners with 6 B. Through its 4 O, B1 shares corners with 4 Sr, 4 Al and 4 B (B–O–B 116°). Through its 4 O, B2 shares edges with 2 Sr and 1 Al, and corners with 2 Sr, 1 Al and 3 B (B–O–B 116 to 139°).", "The SrB₂O₄ in the mixture lies 7 meV per atom below a measured form, which is in space group Pbcn (COD 2004652).", "The relaxed crystal is itself among the listed phases, one built by analogy with a form of CaAlB₃O₇.", "No moments survive from a start with parallel spins.", "The band gap is direct, at Γ."]}, "run_times": {"relaxation_and_ground_state": ["The learned potential PET-MAD, first guess at the structure, which DFT may not use (24 atoms): 12 s on 4 vCPUs (Intel Xeon).", "r²SCAN single point (24 atoms, 54 k-points, spin-polarised): 9 s on 4 vCPUs (AMD EPYC).", "r²SCAN single point (24 atoms, 224 k-points): 8 s on 16 vCPUs (AMD EPYC).", "r²SCAN relaxation (24 atoms, 54 k-points, 5 steps): 6 s on 16 vCPUs (AMD EPYC).", "r²SCAN single point with band energies (24 atoms, 54 k-points, bands at 76 k-points): 6 s on 16 vCPUs (AMD EPYC).", "r²SCAN single point with band energies (24 atoms, 54 k-points, bands at 4 k-points): 6 s on 4 vCPUs (AMD EPYC).", "Together these used 7.1 vCPU-minutes."]}}